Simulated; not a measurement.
{"formula": "LaBiO2Se", "space_group": "P2_1/m", "property": "band gap", "method": {"name": "HSE06, without phonons or spin–orbit coupling, but for the values that name the coupling", "program": "dft", "known_error": "In our tests on 56 compounds of Tl, Pb or Bi, HSE06 without spin–orbit coupling missed the measured gap by 0.5 eV on average, and was usually too wide."}, "notes": ["HSE06's band edges were sought on its k-mesh, at points where the ground state's bands lie at or near their edges, and where its own levels pointed to a narrower gap. So a place that symmetry doesn't fix is usually taken from those bands, and is only rough.", "The change that spin–orbit coupling makes to the gap is from HSE06 made self-consistent with it.", "In our tests on 16 gaps under 4 eV, HSE06 with the coupling was 0.2 eV narrower than measured on average, and it can be 1 eV narrower in an ionic crystal.", "Coordinates of k are in the reciprocal axes of the conventional cell."], "values": {"band_gap_eV": 3.09, "gap_type": "indirect", "valence_top_at": "zone-boundary point k = (0.5, 0, 0)", "conduction_bottom_at": "near k = (0.42, 0.42, 0.23)", "least_direct_gap_eV": 3.37, "least_direct_gap_at": "zone-boundary point k = (0, 0, 0.5)", "band_gap_with_spin_orbit_eV": 2.69, "least_direct_gap_with_spin_orbit_eV": 2.82}, "structure": {"cell": {"a": 6.844, "b": 4.105, "c": 7.88, "beta": 106.61}, "sites": [["La", "2e", 0.1889, 0.25, 0.4151], ["Bi", "2e", 0.1869, 0.25, 0.9308], ["O", "2e", 0.0071, 0.25, 0.6341], ["O", "2e", 0.9786, 0.25, 0.1107], ["Se", "2e", 0.5573, 0.25, 0.753]], "relaxed_in": "r²SCAN", "starting_structure": "a calculated one from the Alexandria database"}, "ground_state": {"method": "r²SCAN", "program": "dft", "energy_above_hull_meV_per_atom": 48, "band_gap_eV": 2.64, "band_gap_with_spin_orbit_eV": 2.25, "magnetic_order": "none"}, "notes_on_the_results": {"notes": ["The remaining notes are on the crystal's structure and ground state.", "The crystal lies 48 meV per atom above another structure of this formula, one from our own calculations in space group Cmcm."]}, "run_times": {"this_property": ["HSE06 single point with band energies, 2 runs (10 atoms): 15 s (24 k-points, bands at 3 k-points) and 22 s (50 k-points, bands at 13 k-points) on 16 vCPUs (AMD EPYC).", "HSE06+SOC single point with band energies (10 atoms, 24 k-points, bands at 3 k-points): 1.7 min on 16 vCPUs (AMD EPYC).", "Together these used 38 vCPU-minutes."]}}